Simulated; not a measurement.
{"step": "CH3CNHCH2* → CH3CNCH2* + H*", "face": "δ-Ni₂Si(100)", "about": "Part of a network of reactions for the thermal atomic layer deposition of Ni2Si on itself. The slab was cut from the crystal at rev-vdW-DF2's lattice (a = 5.016, b = 3.715, c = 7.040 Å), and is 6.9 Å thick, with its lowest 44% of atoms held and Ni outermost. In rev-vdW-DF2 it had the lowest surface energy, by only 1 to 3%, of 57 endings of 9 low-index faces that aren't polar, each in its smallest cell, at chemical potentials midway between those of the film's equilibria with its two neighbouring solids. In rev-vdW-DF2's tests of this slab with Cl, CO and an adatom, a finer k-mesh than the energies' moved an energy of adsorption by up to 0.007 eV (0.5%), a wider cell (where the site was the same) by 0.009 eV (0.7%), and more held layers by 0.07 eV (5.0%), where the percentages are of those energies' mean size. The film is taken to be this form of the crystal, though it may grow in another, or be amorphous.", "method": "Plane-wave PAW DFT in our DFT code. rev-vdW-DF2 made the structures and vibrations, from starts that learned potentials proposed, and r²SCAN+rVV10, optB88-vdW and RPBE are single points on those structures. optB88-vdW is close kin to rev-vdW-DF2, so their agreement shows little, and RPBE has no dispersion, so it binds large fragments too weakly. A star marks what is adsorbed. Each fragment is alone in its cell on a clean face, where a film that grows is crowded and rough. Energies are electronic, with no zero-point energy unless they say so. The slab is Ni48Si24, with its lowest 32 atoms held, in a cell of 1.05 nm² by 22.5 Å, with a dipole correction. Its k-mesh is 2×2 shifted for structures and 3×3 for energies, which are extrapolated from a Gaussian smearing of 0.2 eV. Each energy had a search for lower electronic states. rev-vdW-DF2's also tested for a magnet, and the other methods have spin only where it found one. Wavenumbers are with the slab held still, so by the reduced mass the stretch of a bond to one of its atoms is too low, by up to about half where that atom is much the lighter. Reactants and products are each at their lowest found, and apart, from runs that aren't among those timed here. Atoms count as bonded within 1.22 times the sum of their covalent radii plus 0.1 Å, and hollows of different stacking aren't told apart.", "search": "The learned potential PET-MAD began 18 scans and 40 guesses with the bonds half made, and refined the lowest, which it also tried at 24 other places. Another learned potential climbed from 32 copies of the lowest tops. DFT tried 4 of the lowest paths, and a lower one may exist. Moves between sites and conformers are taken to be faster than the step. One calculator jumped between all these structures, which is the likely cause of any warning on its trajectory's energy.", "known_errors": ["Against 15 barriers of small molecules on Ru, Rh, Ir and NiAl, derived from measurements (three are those of functionals that match molecular beams, one of them RPBE), the mean absolute error was 0.41 eV (46% of the mean size) in rev-vdW-DF2, 0.50 (55%) in r²SCAN+rVV10, 0.35 (39%) in optB88-vdW and 0.16 (18%) in RPBE. On average rev-vdW-DF2 put the 7 from the gas 0.56 eV (77%) too low, the 5 splittings on the surface 0.29 eV (31%) too low and the 3 recombinations 0.28 eV (22%) too high. In rev-vdW-DF2, 29 differences between them of over 0.2 eV (0.87 on average) were 58% off, and 86% had the right sign. So rev-vdW-DF2 missed our pass mark (0.2 eV and 25%, with differences under 50% off and 85% right in sign). RPBE met it. Trends between faces are barely tested. No measured case had a halogen, a precursor or a large ligand, or was on Mo or a silicide.", "A random 162 steps were searched again on PET-MAD alone, about three times as hard and from another seed. In rev-vdW-DF2 its top was over 0.1 eV lower (about 14% of a typical barrier) in 24, and that much higher in 11. Only 10 of the lower ones were converged saddles that lead to the products, and those were at most 0.5 eV lower.", "As a test of the program alone, VASP made r²SCAN+rVV10 single points on the same structures for 1099 steps of smaller fragments without spin. Its barriers differed from our DFT code's by a mean 0.004 eV (0.6% of their mean size), and by at most 0.03."], "outcome": "The top is a saddle that was converged on DFT's forces, with a negative curvature along its mode. DFT relaxations from its two sides gave the structures before and after it. Those could stop at 0.05 eV/Å, so either may be a shelf and no true minimum.", "top_above_the_reactants_eV": {"rev-vdW-DF2": 1.31, "r²SCAN+rVV10": 1.31, "optB88-vdW": 1.42, "RPBE": 1.43, "range": "0.12 eV, 9% of their mean size (0.11 eV without RPBE)"}, "reaction_energy_eV": {"rev-vdW-DF2": 0.27, "r²SCAN+rVV10": 0.23, "optB88-vdW": 0.34, "RPBE": 0.3, "range": "0.11 eV, 39% of their mean size (0.11 eV without RPBE)", "signs": "agree"}, "rates": {"about": "By transition-state theory, at kT/h over the highest in free energy of the top and the two sides, with no tunnelling, diffusion or count of equivalent paths. Where two fragments meet, a constant is per site, and is to be multiplied by both coverages. The adsorbate's atoms vibrate harmonically on a rigid slab, with imaginary modes and those under 50 cm⁻¹ raised to that, which understates the entropy of what is loosely bound.", "°C": [200, 300, 400], "forward": {"rev-vdW-DF2_zero_point_change_to_the_top_eV": -0.22, "rev-vdW-DF2_prefactor_over_the_top_at_300_°C_per_s": "4.4e+12", "log10_rate_constant_per_s": {"rev-vdW-DF2": [0.9, 3.0, 4.5], "r²SCAN+rVV10": [0.9, 3.0, 4.5], "optB88-vdW": [-0.2, 2.1, 3.7], "RPBE": [-0.3, 2.0, 3.7], "range": [1.2, 1.0, 0.8], "range_without_RPBE": [1.1, 0.9, 0.8]}}, "backward": {"rev-vdW-DF2_zero_point_change_to_the_top_eV": -0.03, "rev-vdW-DF2_prefactor_over_the_top_at_300_°C_per_s": "1.8e+12", "log10_rate_constant_per_s": {"rev-vdW-DF2": [1.5, 3.4, 4.7], "r²SCAN+rVV10": [1.1, 3.1, 4.5], "optB88-vdW": [1.1, 3.1, 4.5], "RPBE": [0.7, 2.7, 4.1], "range": [0.8, 0.7, 0.6], "range_without_RPBE": [0.4, 0.3, 0.2]}}}, "in_rev-vdW-DF2": {"apart": {"CH3CNHCH2*": "C to 1 Ni (×2)", "CH3CNCH2*": "C to 1 Ni (×2); N to 1 Ni", "H*": "H to 2 Ni"}, "along_the_path": {"before": {"eV_against_the_top_on_the_structures_mesh": -0.66, "parting_N4–H5_Å": 1.03, "bonded": "C to 1 Ni (×2); N to 1 Ni"}, "top": {"eV_against_the_top_on_the_structures_mesh": 0.0, "parting_N4–H5_Å": 1.39, "bonded": "C to 1 Ni (×2); N to 1 Ni; H to 1 Ni"}, "after": {"eV_against_the_top_on_the_structures_mesh": -0.86, "parting_N4–H5_Å": 2.71, "bonded": "C to 1 Ni (×2); N to 1 Ni; H to 2 Ni"}}, "at_the_top": {"bonds_to_the_slab_Å": {"C1–Ni(s)": [2.02], "N4–Ni(s)": [1.99], "H5–Ni(s)": [1.79], "C6–Ni(s)": [1.85]}, "own_bonds_Å": {"C1–N4": 1.38, "N4–C6": 1.34, "C6–C7": 1.5}, "bader_charge_e": -0.21, "bader_charges_e": {"C1": 0.29, "N4": -1.17, "C6": 0.34, "C7": 0.01}, "work_function_eV": {"clean": 4.95, "with_it": 4.18}, "d_band_centre_of_the_bonded_atoms_when_clean_eV": -1.33, "largest_move_of_a_slab_atom_Å": 0.52, "wavenumbers_cm-1": "1274i 68 108 155 193 218 260 343 364 470 638 661 836 866 920 932 1042 1099 1114 1133 1312 1334 1399 1421 1429 2900 2962 3018 3034 3122", "structure_Å": "C1 0.00 0.00 2.12; H2 -0.62 -0.81 2.51; H3 -0.12 1.00 2.54; N4 1.26 -0.32 1.65; H5 1.70 0.67 0.78; C6 1.91 -1.50 1.59; C7 1.74 -2.37 2.80; H8 2.53 -3.13 2.85; H9 0.78 -2.91 2.72; H10 1.72 -1.78 3.73; Ni(s) 0.11 0.20 0.11; Ni(s) 2.74 -2.14 0.07"}}, "run_times": ["a search for a fragment's poses with the learned potential PET-MAD (82 atoms): 384 s on 16 vCPUs (AMD EPYC).", "a search for a step's saddles with the learned potential PET-MAD (82 atoms): 542 s on 16 vCPUs (Intel Xeon).", "rev-vdW-DF2 search for a saddle and its ends in our DFT code, with the learned potential PET-MAD choosing the steps, 2 runs (82 atoms): 335 to 519 s each on 16 vCPUs (AMD EPYC).", "rev-vdW-DF2 relaxation of a slab in our DFT code (72 atoms): 23 s on 16 vCPUs (AMD EPYC).", "rev-vdW-DF2 single point on a slab in our DFT code, with a search for lower electronic states, 3 runs (72 to 82 atoms): 21 to 551 s each on 16 vCPUs (AMD EPYC, Intel Xeon).", "r²SCAN+rVV10 single point on a slab in our DFT code, with a search for lower electronic states, 2 runs (72 to 82 atoms): 89 to 205 s each on 16 vCPUs (AMD EPYC, Intel Xeon).", "optB88-vdW single point on a slab in our DFT code, with a search for lower electronic states, 2 runs (72 to 82 atoms): 32 to 51 s each on 16 vCPUs (AMD EPYC).", "RPBE single point on a slab in our DFT code, with a search for lower electronic states, 2 runs (72 to 82 atoms): 26 to 68 s each on 16 vCPUs (AMD EPYC, Intel Xeon).", "searches for saddles and their ends with a learned potential, and not DFT (82 atoms): 7 s on one shared H100.", "rev-vdW-DF2 force constants of an adsorbate by finite differences in our DFT code, 2 runs (82 atoms): 385 to 393 s each on 16 vCPUs (AMD EPYC)."]}